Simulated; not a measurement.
{"formula": "Fe2CoB2", "space_group": "P4/mbm", "property": "magnetic ground state among collinear orders", "method": {"name": "r²SCAN", "program": "dft", "known_error": "On metals of V to Ni other than oxides and halides in our tests, it told rightly whether a magnet has a net moment or is an antiferromagnet in 82 of 96, made strong magnets' net moments 14% too large on average, and gave moments to 13 of 22 that have no magnetic order. Its competing phases and elements may have used one too. Put on one zero, their energies agreed within 0.13 meV per atom in nine of ten, but about one magnetic run in fifty ended in another state."}, "notes": ["The moments are spins alone, and a site's is that within a sphere whose radius is about 0.4 of its atom's shortest bond.", "Moments that are too large can reverse the polarisation's sign, as they do in iron.", "r²SCAN puts the magnetic metals Cr, Fe and Co too low in energy beside many of their compounds, so one that has been made can seem unstable, most of all where that element is among its competing phases.", "In our tests r²SCAN made most magnetic metals' net moments too large, a few by over half. A weak moment can be several times too large, and even a large one may not be real."], "caution": "Some of these results are doubtful; see the notes after them.", "structure": {"cell": {"a": 5.461, "c": 2.908}, "sites": [["Fe", "4g", 0.1742, 0.6742, 0], ["Co", "2b", 0, 0, 0.5], ["B", "4h", 0.3833, 0.8833, 0.5]], "relaxed_in": "r²SCAN", "starting_structure": "a calculated one from the Alexandria database"}, "values": {"magnetic_order": "ferromagnetic", "kind_of_order_is_decided_in_this_method": true, "net_moment_μB_per_formula_unit": 6.23, "magnetisation_T": 1.68, "site_moments_μB": {"Fe": 2.36, "Co": 1.71, "B": -0.06}, "spin_polarisation_at_fermi_level_percent": -45, "list_of_orders": [{"order": "parallel spins", "energy_meV_per_magnetic_atom": 0}, {"order": "spins opposed in 1/4 of the Co–Fe pairs at 2.49 Å, all of the Fe–Fe pairs at 2.69 Å and half of the Co–Co pairs at 3.86 Å", "energy_meV_per_magnetic_atom": 129}, {"order": "spins opposed in half of the Co–Fe pairs at 2.49 Å, none of the Fe–Fe pairs at 2.69 Å and all of the Co–Co pairs at 3.86 Å (0.7 μB on Co)", "energy_meV_per_magnetic_atom": 175}]}, "ground_state": {"method": "r²SCAN", "program": "dft", "energy_above_hull_meV_per_atom": 27}, "notes_on_the_results": {"notes": ["By their coarse meshes of k-points, the list's energies can be several meV off.", "The polarisation is averaged over about 0.1 eV, and is negative since it favours the minority spin.", "This is the lowest state found from 20 collinear starts. The list's distances and energies, per Fe or Co atom, are from rougher runs with fewer k-points, on the structure relaxed from parallel spins. With the two compared states relaxed and with the full k-points, the best other state lies 116 meV per Fe or Co atom higher. The list leaves out further states, from +176 up."]}}